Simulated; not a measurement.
{"formula": "Na2Y2HfS6", "space_group": "C2/m", "property": "band gap", "method": {"name": "HSE06, without phonons or spin–orbit coupling, but for the values that name the coupling", "program": "dft", "known_error": "In our tests on 150 semiconductors to which it gave 1 to 4 eV, HSE06 missed the measured gap by 0.3 eV on average, and was up to about 1 eV too narrow in ionic ones."}, "notes": ["HSE06's band edges were sought on its k-mesh, at points where the ground state's bands lie at or near their edges, and where its own levels pointed to a narrower gap. So a place that symmetry doesn't fix is usually taken from those bands, and is only rough.", "The change that spin–orbit coupling makes to the gap is from HSE06 made self-consistent with it.", "In our tests on 16 gaps under 4 eV, HSE06 with the coupling was 0.2 eV narrower than measured on average, and it can be 1 eV narrower in an ionic crystal.", "Coordinates of k are in the reciprocal axes of the conventional cell."], "structure": {"cell": {"a": 6.761, "b": 11.577, "c": 7.036, "beta": 108.66}, "sites": [["Na", "4g", 0, 0.1693, 0], ["Y", "4h", 0, 0.3341, 0.5], ["Hf", "2c", 0, 0, 0.5], ["S", "4i", 0.2378, 0, 0.2813], ["S", "8j", 0.2304, 0.1587, 0.7201]], "relaxed_in": "r²SCAN", "starting_structure": "a calculated one from the Alexandria database"}, "values": {"band_gap_eV": 2.95, "gap_type": "indirect", "valence_top_at": "Γ", "conduction_bottom_at": "zone-boundary point k = (0, 1, 0)", "least_direct_gap_eV": 3.3, "least_direct_gap_at": "near k = (0, 0.85, 0)", "band_gap_with_spin_orbit_eV": 2.9, "least_direct_gap_with_spin_orbit_eV": 3.29}, "ground_state": {"method": "r²SCAN", "program": "dft", "energy_above_hull_meV_per_atom": 11, "band_gap_eV": 2.4, "band_gap_with_spin_orbit_eV": 2.36, "magnetic_order": "none"}, "run_times": {"this_property": ["HSE06 single point with band energies, 2 runs (11 atoms): 15 s (36 k-points, bands at 5 k-points) and 21 s (18 k-points, bands at 2 k-points) on 16 vCPUs (Intel Xeon).", "HSE06+SOC single point with band energies (11 atoms, 18 k-points, bands at 2 k-points): 57 s on 16 vCPUs (AMD EPYC).", "Together these used 25 vCPU-minutes."]}}